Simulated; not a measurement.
{"formula": "ZrV", "space_group": "P4/nmm", "property": "Bader charges", "method": {"name": "r²SCAN, with Bader's analysis of the density", "program": "our DFT code", "known_error": "In our tests on over 100 crystals, our DFT code's and VASP's mean charges of an element differed by 0.01 e in the median, and by about 0.3 e at most, in perchlorates, where our DFT code's match a calculation with all the electrons."}, "notes": ["A Bader charge is not an oxidation state: in a salt it's usually smaller, and in an alloy it also counts how the atoms share the space.", "Our own script averages the atoms' charges, and gives any maximum of the density on a bond between two like atoms of a non-metal or metalloid to those atoms.", "Electrons between the atoms, as in an electride, count as an atom's unless the density has a maximum there.", "The remaining notes are on the crystal's structure and ground state.", "r²SCAN can give a metal moments that are too large, or that the real one lacks, and can choose the wrong order.", "r²SCAN's large moments on V made several metals' volumes over 5% too large in our tests."], "values": {"mean_charges_e": {"Zr": 0.42, "V": -0.39}, "mean_basin_volumes_Å3": {"Zr": 20.3, "V": 17.8}, "electrons_outside_the_atoms_per_formula_unit": 0.04}, "structure": {"origin_choice": 2, "cell": {"a": 3.341, "c": 6.873}, "sites": [["Zr", "2c", 0.25, 0.25, 0.1541], ["V", "2c", 0.25, 0.25, 0.5894]], "relaxed_in": "r²SCAN", "starting_structure": "a calculated one from the Open Quantum Materials Database"}, "ground_state": {"method": "r²SCAN", "program": "our DFT code", "energy_above_hull_meV_per_atom": 70, "magnetic_order": "antiferromagnetic"}, "notes_on_the_results": {"notes": ["The density has maxima away from the nuclei, whose 0.04 electrons per formula unit belong to no atom."]}, "run_times": {"this_property": ["Our DFT code, r²SCAN single point with Bader charges (4 atoms, 2,700 k-points, spin-polarised): 2.1 min on 4 vCPUs (AMD EPYC)."]}}